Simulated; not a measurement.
{"formula": "NiGaTeO6", "space_group": "P-31c", "property": "band gap", "method": {"name": "HSE06, without phonons or spin–orbit coupling, but for the values that name the coupling", "program": "dft", "known_error": "In our tests on 44 magnetic insulators of 3d metals, HSE06 missed the measured gap, mostly an edge of absorption, by 0.7 eV on average, and was usually too wide."}, "notes": ["Those differ slightly, which adds to the error of any difference between the runs, and can by itself fail a check.", "Whether the gap is direct is judged in the zone of the magnetic cell, which is twice as large as the crystal's primitive cell and folds its bands.", "HSE06 can hold up moments and open a false gap in a compound that is really a metal, as many with one d electron or a mixed valence are.", "That is with the moments along c, and is only an estimate, since a magnet's band edges may be other states in the two methods.", "The remaining notes are on the crystal's structure and ground state.", "r²SCAN+U can choose the wrong magnetic order, or give one to a crystal that really has none."], "caution": "The crystal's structure or ground state is in some doubt; see the notes after the results.", "values": {"band_gap_eV": 0.98, "gap_type": "indirect", "least_direct_gap_eV": 1.05, "band_gap_with_spin_orbit_eV": 0.98, "sizes_of_the_largest_moments_within_atomic_spheres_μB": {"Ni": 1.78, "O": 0.42}}, "structure": {"cell": {"a": 5.076, "c": 8.599}, "sites": [["Ni", "2b", 0, 0, 0], ["Ga", "2c", "1/3", "2/3", 0.25], ["Te", "2d", "2/3", "1/3", 0.25], ["O", "12i", 0.0069, 0.3515, 0.6294]], "relaxed_in": "r²SCAN+U (U = 2.4 eV on Ni)", "starting_structure": "a calculated one from the Alexandria database"}, "ground_state": {"method": "r²SCAN+U", "program": "dft", "energy_above_hull_meV_per_atom": 145, "band_gap_eV": 0.24, "band_gap_with_spin_orbit_eV": 0.24, "magnetic_order": "antiferromagnetic"}, "notes_on_the_results": {"notes": ["Spin–orbit coupling doesn't change the gap in r²SCAN+U on this structure, and so is taken not to change HSE06's.", "The coupling changes the ground state's gap, and its direct gaps on average, by so little that the bands are taken not to be inverted by it.", "The remaining notes are on the crystal's structure and ground state.", "In its magnetic order, a distortion strains the crystal by up to 2.8% and shifts atoms by up to 0.08 Å, which is averaged out in the structure that is given.", "The ground state's band edges weren't searched for again with spin–orbit coupling, so its gap with that may be too wide."]}, "run_times": {"this_property": ["HSE06 single point with band energies, 2 runs (36 atoms, 20 k-points, spin-polarised): 1.8 min (bands at 5 k-points) and 1.9 min (bands at 9 k-points) on 16 vCPUs (AMD EPYC).", "PBEsol+U single point, 2 runs (36 atoms, 12 k-points, spin-polarised): 13 to 16 s each on 4 vCPUs (AMD EPYC).", "PBEsol+U search for the lowest filling of the orbitals (36 atoms, 12 k-points, spin-polarised, light settings): 13 s on 4 vCPUs (AMD EPYC).", "HSE06 single point with band energies (36 atoms, 20 k-points, bands at 9 k-points, spin-polarised): 15 min on 16 vCPUs (AMD EPYC).", "Together these used 5.1 vCPU-hours."]}}